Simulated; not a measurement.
{"material": "amorphous SiO₂/largely crystalline HfO₂ with an oxide layer of 75% Ge and 25% Gd", "family": "dipole layers between amorphous silica and largely crystalline hafnia", "design": {"dopant": "Gd", "codopant": "Ge", "share": 75}, "added_cations_1e14_per_cm2": {"Gd": 1.81, "Ge": 5.44}, "method": "Learned potentials made this structure. NEP89 quenched the two films, and PET-MAD relaxed them, and then, with every mass set to 25 u, melted the middle of the stack at 5000 K, held it at 3200 K for 4.5 ps, cooled it to 1400 K in 9 ps and then to 100 K, and relaxed it. r²SCAN in VASP at 420 eV (PAW, Γ point, dipole correction) then relaxed it for up to 12 steps, towards 0.12 eV/Å. Atoms tagged 0 stayed where the potentials put them, and those tagged 2 moved as one body. A threshold shift is the vacuum step of a blank, which is the same stack with a layer of HfO₂, less this stack's. The learned potential is poor for open 4f shells, so it melted Y in place of Gd, and only the DFT relaxation tells the two apart. There Gd is trivalent, with its 4f electrons held in the core, so their levels are left out of the gap. Our DFT code has no PAW file of Eu, Gd or Yb with 4f in the core, so VASP calculated these cells. The undoped ones are our DFT code's.", "check_against_measurements": "This method missed its check: for six elements, differences between mean shifts were 0.32 V off, where 0.25 was allowed and predicting no change gives 0.44. That supports a large change's direction, and not its size. The other quantities are unchecked. Measured with Gd alone, in other stacks: about −0.35 V from a cap of unknown dose, though +0.11 V without the gate's silicon overlayer (Caraveo-Frescas et al., Applied Physics Letters, 2012). No measured shift was compared for Ge.", "limits": "There is no silicon channel, gate metal or fixed charge, and the layer was put at the interface by hand. The potentials have no explicit long-range electrostatics. PET-MAD's energies favour large dipoles more than r²SCAN's do, so it probably exaggerates differences between layers. The slab's free faces can set its gap. The melt's height is fixed by an assumed volume for each oxide, which the added thickness mostly repeats.", "note": "This is one small glass. Its step scatters from glass to glass by 0.6 to 1.2 V, depending on the layer, so only the mean of many is a prediction. A state's shares are of its weight inside VASP's PAW spheres, and another division would give other shares.", "zero_of_the_shifts": "The blank only adds HfO₂ to HfO₂, which should shift nothing, yet its vacuum step lies 0.26 ± 0.05 V from that of the stack with no layer, for an unknown cause. So the zero of these shifts is unsure by about that much, and those from the blank were mostly more negative than the measured ones. This layer's mean shift is negative from the blank and positive from the stack with no layer, so the calculation doesn't show which way it moves a threshold.", "threshold_shift_of_all_cells_V": {"mean": -0.176, "standard_error": 0.08, "cells": 125, "mean_from_the_stack_with_no_layer": 0.092}, "r2SCAN": {"vacuum_step_hafnia_less_silica_eV": -1.029, "slab_gap_eV": 4.07, "highest_filled_state_shares": {"O": 0.94, "Si": 0.0, "Hf": 0.05, "Ge": 0.0, "Gd": 0.0}, "lowest_empty_state_shares": {"O": 0.41, "Si": 0.05, "Hf": 0.27, "Ge": 0.22, "Gd": 0.05}, "threshold_shift_V": -0.073, "largest_force_left_eV_per_angstrom": 0.074, "dopants": {"Gd": {"effective_coordination_number": 5.54, "oxygen_bond_angstrom": 2.292, "share_of_its_oxygens_on_Si": 0.23, "share_of_its_oxygens_on_Hf": 0.69}, "Ge": {"effective_coordination_number": 4.22, "oxygen_bond_angstrom": 1.774, "share_of_its_oxygens_on_Si": 0.26, "share_of_its_oxygens_on_Hf": 0.57}}, "Si_O_Si_bridges": 43, "oxygens_on_one_Si": 10, "O_O_bonds": 0}, "structure_from_the_learned_potentials": {"cell_angstrom": [10.5, 10.5, 29.0], "elements": "O Si O Si O O Si Si O Si O Si O O O O Si O O O O Si Si O O O Si O O O O O Si O O O O Si O O O O Si O O Si Si Si O O O Si O O Si O O O O O O Si Si O O O O O Si Si Si Si O O O O O Hf O Hf O Hf O O O O Hf O O O Hf O O O Hf Hf O O O O O Hf O O O Hf O O O O O Hf Hf Hf Hf Hf Hf O O Hf O O O O Hf Hf O Hf O O Hf O Hf O O O O Hf Hf Hf O O O O Ge Ge Gd O O O O O O O O O Ge O O Ge Gd O Ge O O O Ge", "tags": "11000111100000111010100001100110101010001001010000001100100111111111110012121112111122121221121111122122122212211212212221221212222211112212121111111111111111111111111", "positions_angstrom": [[7.57, 10.402, 14.829], [6.219, 2.569, 11.041], [5.775, 4.204, 5.483], [0.482, 7.724, 6.126], [7.397, 4.171, 7.493], [2.495, 3.768, 9.882], [5.602, 10.234, 10.662], [6.568, 9.132, 14.63], [7.554, 5.204, 10.083], [7.151, 4.893, 6.046], [1.87, 5.605, 8.362], [2.647, 4.184, 8.372], [4.549, 8.046, 6.384], [10.038, 4.964, 7.358], [7.034, 2.554, 9.625], [6.571, 2.546, 15.311], [6.526, 6.407, 9.69], [0.224, 9.252, 5.582], [7.548, 7.688, 9.683], [6.677, 8.81, 7.497], [5.694, 1.093, 11.489], [1.114, 0.074, 6.035], [10.056, 5.0, 5.727], [2.691, 8.866, 8.287], [0.391, 0.531, 7.403], [3.441, 9.078, 18.089], [3.385, 3.435, 11.15], [0.072, 7.45, 7.702], [1.223, 1.496, 5.253], [10.103, 5.883, 9.885], [3.072, 4.523, 12.277], [8.544, 4.627, 5.222], [2.973, 9.3, 9.793], [0.797, 4.043, 5.246], [2.932, 1.945, 11.487], [3.434, 2.932, 5.538], [6.918, 10.225, 9.746], [5.918, 7.465, 7.015], [4.088, 4.281, 7.637], [10.306, 6.548, 5.244], [5.53, 8.898, 11.566], [8.363, 1.619, 7.588], [0.286, 5.98, 8.382], [9.524, 3.634, 11.104], [2.669, 10.062, 6.088], [8.305, 6.628, 13.793], [9.507, 0.617, 8.21], [7.537, 9.067, 8.843], [5.611, 6.534, 8.308], [2.092, 7.518, 6.074], [8.942, 9.605, 8.315], [4.738, 3.371, 6.44], [0.441, 1.369, 12.019], [9.92, 1.372, 9.6], [7.131, 2.637, 7.977], [1.788, 3.089, 7.5], [8.456, 1.274, 11.828], [5.706, 2.26, 7.211], [6.842, 6.506, 6.078], [3.316, 0.125, 15.67], [4.293, 10.24, 9.724], [9.645, 1.991, 11.055], [4.566, 7.586, 11.582], [5.432, 6.416, 10.877], [4.166, 7.061, 13.057], [3.255, 7.988, 10.712], [5.256, 9.754, 13.932], [1.805, 10.198, 10.485], [1.946, 0.732, 11.735], [8.992, 5.173, 10.871], [1.808, 2.898, 5.862], [3.081, 8.616, 6.722], [0.505, 7.971, 19.031], [2.192, 8.928, 23.774], [9.67, 1.415, 15.243], [5.692, 8.925, 23.77], [2.139, 1.24, 19.485], [0.509, 5.853, 19.428], [9.13, 5.558, 20.091], [3.943, 2.528, 23.336], [1.754, 2.3, 16.674], [4.066, 2.136, 19.718], [7.547, 5.723, 17.629], [4.488, 5.419, 17.094], [3.945, 3.998, 21.945], [7.445, 3.996, 21.954], [6.031, 6.421, 16.567], [2.201, 6.484, 23.718], [2.403, 6.512, 18.168], [0.442, 4.0, 21.957], [7.442, 2.523, 23.34], [4.472, 0.921, 18.138], [5.837, 10.22, 20.086], [9.192, 6.484, 23.725], [4.035, 5.639, 19.176], [9.62, 9.387, 18.427], [1.074, 9.824, 17.589], [7.198, 0.357, 17.83], [2.279, 5.343, 20.258], [2.196, 3.676, 23.766], [7.447, 1.271, 21.754], [7.838, 1.427, 16.232], [3.951, 6.526, 21.76], [0.435, 1.274, 21.759], [7.475, 5.781, 14.959], [5.695, 5.115, 22.242], [0.44, 9.246, 21.96], [7.446, 6.524, 21.763], [9.334, 8.81, 16.494], [3.941, 9.246, 21.953], [9.191, 3.675, 23.774], [9.11, 5.136, 16.305], [0.158, 2.123, 19.66], [3.944, 7.777, 23.347], [2.589, 0.6, 17.434], [0.442, 7.779, 23.354], [9.193, 5.116, 22.25], [0.666, 3.828, 18.819], [5.694, 1.232, 23.706], [7.443, 7.776, 23.35], [3.942, 1.271, 21.754], [9.266, 0.113, 20.062], [7.445, 9.243, 21.956], [5.694, 6.482, 23.72], [5.489, 9.506, 18.319], [0.441, 2.528, 23.344], [3.576, 3.752, 18.742], [5.694, 10.36, 22.237], [0.445, 6.526, 21.768], [9.191, 8.927, 23.778], [2.191, 10.363, 22.243], [5.69, 3.674, 23.767], [7.423, 6.514, 19.593], [4.33, 2.058, 13.809], [8.079, 8.29, 19.062], [10.424, 5.919, 17.456], [2.191, 1.236, 23.711], [9.191, 10.363, 22.244], [7.487, 1.412, 19.719], [2.196, 5.116, 22.244], [5.784, 5.37, 20.127], [9.189, 1.233, 23.717], [2.537, 5.475, 14.853], [5.599, 7.395, 18.451], [1.887, 8.18, 17.756], [3.665, 5.459, 13.614], [2.099, 4.694, 16.73], [9.992, 1.286, 17.859], [6.108, 8.436, 16.044], [1.539, 7.776, 16.041], [8.685, 3.195, 16.861], [5.949, 2.573, 19.848], [8.838, 2.766, 19.962], [8.686, 5.957, 12.341], [9.696, 6.662, 14.723], [0.19, 4.008, 15.628], [0.007, 8.205, 15.333], [7.487, 8.066, 13.709], [6.718, 3.229, 12.468], [10.477, 2.444, 16.479], [9.37, 0.227, 13.468], [5.149, 4.736, 14.264], [3.913, 0.372, 14.098], [0.057, 9.055, 13.848], [4.913, 3.458, 10.675], [2.614, 10.44, 12.989], [5.724, 3.115, 13.924]]}, "structure_after_r2SCAN": {"cell_angstrom": [10.5, 10.5, 29.0], "elements": "O Si O Si O O Si Si O Si O Si O O O O Si O O O O Si Si O O O Si O O O O O Si O O O O Si O O O O Si O O Si Si Si O O O Si O O Si O O O O O O Si Si O O O O O Si Si Si Si O O O O O Hf O Hf O Hf O O O O Hf O O O Hf O O O Hf Hf O O O O O Hf O O O Hf O O O O O Hf Hf Hf Hf Hf Hf O O Hf O O O O Hf Hf O Hf O O Hf O Hf O O O O Hf Hf Hf O O O O Ge Ge Gd O O O O O O O O O Ge O O Ge Gd O Ge O O O Ge", "tags": "11000111100000111010100001100110101010001001010000001100100111111111110012121112111122121221121111122122122212211212212221221212222211112212121111111111111111111111111", "positions_angstrom": [[7.722, 10.445, 14.863], [6.244, 2.583, 11.02], [5.775, 4.204, 5.483], [0.482, 7.724, 6.126], [7.397, 4.171, 7.493], [2.518, 3.768, 9.878], [5.61, 10.246, 10.654], [6.761, 9.156, 14.64], [7.579, 5.208, 10.122], [7.151, 4.893, 6.046], [1.87, 5.605, 8.362], [2.647, 4.184, 8.372], [4.549, 8.046, 6.384], [10.038, 4.964, 7.358], [7.05, 2.554, 9.61], [6.778, 2.652, 15.252], [6.54, 6.396, 9.697], [0.224, 9.252, 5.582], [7.554, 7.685, 9.674], [6.677, 8.81, 7.497], [5.721, 1.107, 11.476], [1.114, 0.074, 6.035], [10.056, 5.0, 5.727], [2.691, 8.866, 8.287], [0.391, 0.531, 7.403], [3.85, 9.07, 18.037], [3.416, 3.458, 11.148], [0.072, 7.45, 7.702], [1.223, 1.496, 5.253], [10.12, 5.859, 9.883], [3.085, 4.545, 12.264], [8.544, 4.627, 5.222], [2.985, 9.3, 9.788], [0.797, 4.043, 5.246], [3.01, 1.952, 11.466], [3.434, 2.932, 5.538], [6.916, 10.233, 9.728], [5.918, 7.465, 7.015], [4.088, 4.281, 7.637], [10.306, 6.548, 5.244], [5.539, 8.903, 11.543], [8.363, 1.619, 7.588], [0.286, 5.98, 8.382], [9.542, 3.596, 11.114], [2.669, 10.062, 6.088], [8.503, 6.614, 13.839], [9.507, 0.617, 8.21], [7.537, 9.067, 8.843], [5.611, 6.534, 8.308], [2.092, 7.518, 6.074], [8.942, 9.605, 8.315], [4.738, 3.371, 6.44], [0.536, 1.377, 12.021], [9.925, 1.351, 9.609], [7.131, 2.637, 7.977], [1.788, 3.089, 7.5], [8.556, 1.182, 11.881], [5.706, 2.26, 7.211], [6.842, 6.506, 6.078], [3.563, 0.086, 15.627], [4.299, 10.25, 9.717], [9.695, 1.951, 11.085], [4.574, 7.592, 11.572], [5.445, 6.418, 10.88], [4.165, 7.092, 13.045], [3.273, 7.98, 10.685], [5.46, 9.739, 13.893], [1.83, 10.193, 10.5], [2.035, 0.737, 11.734], [9.031, 5.145, 10.894], [1.808, 2.898, 5.862], [3.081, 8.616, 6.722], [0.887, 7.958, 18.979], [2.658, 8.92, 23.728], [9.868, 1.348, 15.302], [6.158, 8.918, 23.724], [2.628, 1.232, 19.464], [0.941, 5.884, 19.414], [9.575, 5.571, 20.066], [4.409, 2.52, 23.29], [2.051, 2.204, 16.676], [4.604, 2.065, 19.67], [7.927, 5.716, 17.651], [4.876, 5.425, 17.098], [4.411, 3.99, 21.899], [7.91, 3.989, 21.908], [6.386, 6.47, 16.646], [2.667, 6.477, 23.672], [2.797, 6.498, 18.149], [0.908, 3.993, 21.911], [7.908, 2.516, 23.294], [4.908, 0.898, 18.03], [6.223, 10.273, 20.054], [9.658, 6.476, 23.679], [4.448, 5.616, 19.178], [10.022, 9.397, 18.379], [1.466, 9.816, 17.579], [7.602, 0.376, 17.811], [2.714, 5.36, 20.228], [2.662, 3.669, 23.72], [7.912, 1.264, 21.708], [8.009, 1.513, 16.195], [4.417, 6.518, 21.714], [0.901, 1.267, 21.713], [7.692, 5.77, 15.011], [6.161, 5.107, 22.196], [0.906, 9.238, 21.914], [7.911, 6.516, 21.717], [9.704, 8.83, 16.446], [4.407, 9.238, 21.907], [9.656, 3.667, 23.728], [9.43, 5.099, 16.343], [0.689, 2.149, 19.681], [4.41, 7.769, 23.3], [2.986, 0.568, 17.427], [0.908, 7.772, 23.307], [9.658, 5.108, 22.204], [1.131, 3.849, 18.821], [6.16, 1.224, 23.66], [7.909, 7.768, 23.304], [4.407, 1.263, 21.708], [9.683, 0.053, 20.057], [7.911, 9.236, 21.91], [6.16, 6.474, 23.673], [5.911, 9.528, 18.298], [0.907, 2.52, 23.298], [4.053, 3.707, 18.785], [6.159, 10.352, 22.191], [0.91, 6.519, 21.722], [9.656, 8.919, 23.732], [2.657, 10.355, 22.197], [6.156, 3.666, 23.72], [7.861, 6.511, 19.584], [4.486, 2.073, 13.817], [8.5, 8.274, 19.003], [10.784, 5.87, 17.439], [2.657, 1.228, 23.664], [9.657, 10.356, 22.198], [8.04, 1.452, 19.682], [2.662, 5.109, 22.198], [6.217, 5.376, 20.094], [9.655, 1.225, 23.671], [2.668, 5.414, 14.872], [6.013, 7.417, 18.485], [2.285, 8.163, 17.705], [3.744, 5.465, 13.592], [2.429, 4.579, 16.788], [10.386, 1.279, 17.968], [6.356, 8.473, 16.07], [1.887, 7.77, 15.995], [8.923, 3.149, 16.938], [6.464, 2.56, 19.746], [9.393, 2.757, 20.08], [8.809, 5.938, 12.37], [9.924, 6.617, 14.744], [0.441, 3.905, 15.689], [0.342, 8.148, 15.287], [7.72, 8.085, 13.753], [6.845, 3.224, 12.4], [10.753, 2.338, 16.52], [9.543, 0.112, 13.51], [5.298, 4.787, 14.107], [4.105, 0.363, 14.042], [0.335, 8.952, 13.769], [4.949, 3.492, 10.684], [2.776, 10.449, 12.954], [5.872, 3.155, 13.875]]}, "run_times": ["melt and quench of 2 cells with the learned potential PET-MAD, 64 runs (167 atoms): 2,115 to 6,260 s each on 4 vCPUs (AMD EPYC, Intel Xeon).", "r²SCAN relaxation in VASP, 127 runs (167 atoms): 898 to 16,058 s each on 16 vCPUs (AMD EPYC, Intel Xeon).", "HSE06 single point in VASP, 4 runs (167 atoms): 1,691 to 2,529 s each on 16 vCPUs (AMD EPYC).", "r²SCAN relaxation in VASP, with no result as it passed its time limit: 24,004 s on 16 vCPUs (AMD EPYC)."]}